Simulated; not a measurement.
{"formula": "Tl2TiCl5F", "space_group": "I4mm", "property": "electric field gradients and quadrupole couplings", "method": {"name": "r²SCAN+rVV10", "program": "dft", "known_error": "In our tests on 74 crystals, 83 quadrupole couplings of various elements lay typically 10% from the measured ones, and within 25% four times in five, though small ones can be far off."}, "notes": ["The gradients are for atoms at rest. Vzz is the tensor's principal value of largest size. A coupling is the size of eQVzz/h, for the isotope's tabulated quadrupole moment Q (Stone, IAEA, INDC(NDS)-0833, 2021). A site's number counts its element's sites in the structure's order.", "Spin–orbit coupling is left out, which can move the gradients at and beside Tl. In our tests it moved some heavy elements' by next to nothing, and Bi's in Bi₂Se₃ by over half.", "We haven't compared a gradient at Tl with measurement, so the known error doesn't cover it.", "The remaining notes are on the crystal's structure and ground state.", "The gap of a halide in r²SCAN+rVV10 is typically 25 to 35% too narrow, by our tests."], "values": {"sites": {"Tl": {"Vzz_1e21_V_per_m2": 4.11, "asymmetry": 0.01}, "Ti": {"Vzz_1e21_V_per_m2": -5.17, "asymmetry": 0.0, "isotope": "49Ti", "quadrupole_coupling_size_MHz": 30.9, "highest_NQR_line_MHz": 6.61}, "Cl1": {"Vzz_1e21_V_per_m2": 4.71, "asymmetry": 0.0, "Vzz_axis": "along c (towards a neighbouring Ti)", "isotope": "35Cl", "quadrupole_coupling_size_MHz": 9.31, "highest_NQR_line_MHz": 4.65}, "Cl2": {"Vzz_1e21_V_per_m2": 5.92, "asymmetry": 0.22, "Vzz_axis": "at right angles to c (towards a neighbouring Ti)", "isotope": "35Cl", "quadrupole_coupling_size_MHz": 11.7, "highest_NQR_line_MHz": 5.9}, "F": {"Vzz_1e21_V_per_m2": 3.0, "asymmetry": 0.0}}}, "structure": {"cell": {"a": 6.895, "c": 9.313}, "sites": [["Tl", "4b", 0, 0.5, 0], ["Ti", "2a", 0, 0, 0.2442], ["Cl", "2a", 0, 0, 0.4963], ["Cl", "8c", 0.2416, 0.2416, 0.2488], ["F", "2a", 0, 0, 0.0496]], "relaxed_in": "r²SCAN+rVV10", "starting_structure": "a calculated one from the Alexandria database"}, "ground_state": {"method": "r²SCAN+rVV10", "program": "dft", "energy_above_hull_meV_per_atom": 14, "magnetic_order": "none"}, "notes_on_the_results": {"notes": ["By Löwdin's projections, Cl1's p orbital along the axis of Vzz holds 1.75 electrons, and the two across it 1.83 each on average; Cl2's p orbital along the axis of Vzz holds 1.73 electrons, and the two across it 1.83 each on average. These counts move charge from anions to cations, so they compare only between sites with like neighbours, and to about 0.03 electron. In our tests an imbalance of under 0.2 electron followed the gradient poorly."]}, "run_times": {"this_property": ["r²SCAN+rVV10 single point with electric field gradients (9 atoms, 192 k-points): 32 s on 4 vCPUs (Intel Xeon).", "r²SCAN+rVV10 single point (9 atoms, 192 k-points): 42 s on 4 vCPUs (Intel Xeon).", "Together these used 4.9 vCPU-minutes."]}}